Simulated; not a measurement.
{"formula": "La11Pd4Ga9", "space_group": "Cmmm", "property": "relaxed structure and formation energy", "method": {"name": "r²SCAN", "program": "dft", "known_error": "On alloys and other crystals with few anions or none in our tests, it missed measured formation enthalpies by 0.05 eV per atom and volumes by 1.5% on average. Its competing phases and elements may have used any of our builds. Put on one zero, their energies agreed within 0.13 meV per atom in nine of ten, but about one magnetic run in fifty ended in another state."}, "notes": ["A learned potential took the relaxation's first steps, and DFT finished it. No distortion of lower symmetry was looked for, except any that an order of spins or orbitals brings, so the crystal may be unstable against one.", "The hull is built from a list of measured and predicted phases of these elements, in the same method. Most of those were relaxed by a learned potential and then loosely by DFT, which in a few left the potential's cell as it was.", "In our tests the cohesive energies of 22 transition metals missed by 0.4 eV per atom on average, and a compound carries its elements' errors in proportion.", "The states at the Fermi level are averaged over about 0.1 eV.", "A label such as La1 counts that element's sites, in the structure's order.", "The formation energy is relative to double hcp La, fcc Pd (ferromagnetic in r²SCAN, unlike the real metal; the moments lower that metal by about 10 meV per Pd atom) and α-Ga.", "Our list of phases has no other structure of this formula, so none was compared."], "values": {"formation_energy_eV_per_atom": -0.729, "energy_above_hull_meV_per_atom": 45, "cohesive_energy_eV_per_atom": 4.28, "band_gap_eV": 0.0, "states_at_fermi_level_per_eV_per_atom": 0.55, "unenhanced_sommerfeld_coefficient_mJ_per_K2_per_mol_of_atoms": 1.3, "density_g_per_cm3": 7.09, "volume_Å3_per_atom": 25.19, "magnetic_order": "none", "dimensions_of_bonding": 3, "is_polar": false, "nearest_neighbours_Å": {"Ga–Ga": 2.84, "Pd–Ga": 2.85, "La–Pd": 2.95, "La–Ga": 3.26}, "neighbours": {"La1": "8 Ga at 3.26 Å and 4 La (2 at 3.61 and 2 at 3.88 Å)", "La2": "4 Pd at 2.99 Å, 6 Ga (4 at 3.32 and 2 at 3.41 Å) and 6 La (2 at 3.88, 2 at 3.94 and 2 at 3.96 Å)", "La3": "8 Ga (4 at 3.27 and 4 at 3.57 Å) and 5 La (2 at 3.38, 1 at 3.61 and 2 at 3.88 Å)", "La4": "4 Pd at 3.05 Å, 6 Ga (4 at 3.29 and 2 at 3.38 Å) and 6 La (2 at 3.88, 2 at 3.94 and 2 at 3.96 Å)", "La5": "2 Pd at 2.95 Å, 6 La (2 at 3.20 to 3.38 and 4 at 3.88 to 3.96 Å) and 6 Ga (2 at 3.26, 2 at 3.30 and 2 at 3.40 Å)", "Pd": "3 Ga (1 at 2.85, 1 at 2.93 and 1 at 3.18 Å) and 6 La (2 at 2.95, 2 at 2.99 and 2 at 3.05 Å)", "Ga1": "4 Pd at 3.18 Å and 8 La (4 at 3.38 and 4 at 3.41 Å)", "Ga2 and Ga3": "1 Ga at 2.84 to 3.03 Å, 1 Pd at 2.85 to 2.93 Å and 8 La at 3.26 to 3.57 Å"}, "shortest_distances_of_other_pairs_Å": {"Pd–Pd": 3.88}, "lowest_mixture_of_other_formulas": [{"formula": "La2Ga3", "space_group": "Cmcm", "share_of_atoms": 0.417, "formation_energy_eV_per_atom": -0.768, "structure_is_from": "Alexandria"}, {"formula": "LaPd", "space_group": "Cmcm", "share_of_atoms": 0.333, "formation_energy_eV_per_atom": -0.844, "structure_is_from": "the Materials Project"}, {"formula": "LaGa", "space_group": "Cmcm", "share_of_atoms": 0.25, "formation_energy_eV_per_atom": -0.69, "structure_is_from": "the Materials Project"}], "energy_above_that_mixture_meV_per_atom": 45}, "structure": {"cell": {"a": 14.372, "b": 21.688, "c": 3.878}, "sites": [["La", "2a", 0, 0, 0], ["La", "4g", 0.305, 0, 0], ["La", "4i", 0, 0.1663, 0], ["La", "4i", 0, 0.3722, 0], ["La", "8p", 0.2349, 0.1768, 0], ["Pd", "8q", 0.1587, 0.3979, 0.5], ["Ga", "2c", 0.5, 0, 0.5], ["Ga", "8q", 0.0987, 0.2688, 0.5], ["Ga", "8q", 0.1494, 0.0698, 0.5]], "relaxed_in": "r²SCAN", "before_relaxation": {"source": "a guess, made by putting other elements into a known structure and scaling its cell", "space_group": "Cmmm", "cell": {"a": 14.668, "b": 21.906, "c": 3.726}, "sites": [["La", "2a", 0, 0, 0], ["La", "4g", 0.3097, 0, 0], ["La", "4i", 0, 0.1619, 0], ["La", "4i", 0, 0.373, 0], ["La", "8p", 0.2406, 0.1739, 0], ["Pd", "8q", 0.1546, 0.3986, 0.5], ["Ga", "2c", 0.5, 0, 0.5], ["Ga", "8q", 0.1015, 0.2656, 0.5], ["Ga", "8q", 0.1484, 0.0701, 0.5]]}}, "notes_on_the_results": {"notes": ["No lower state came from starting with parallel or opposed spins."]}, "run_times": {"relaxation_and_ground_state": ["The learned potential PET-MAD, first guess at the structure, which DFT may not use (24 atoms): 12 s on 4 vCPUs (AMD EPYC).", "r²SCAN single point, 2 runs (24 atoms): 46 s (56 k-points, light settings) and 92 s (24 k-points, spin-polarised) on 4 vCPUs (Intel Xeon).", "r²SCAN single point, 11 runs: from 9 s (24 atoms, 90 k-points, light settings) to 1.8 min (48 atoms, 45 k-points, spin-polarised, light settings) on 16 vCPUs, summing to 8.0 min.", "r²SCAN relaxation, 2 runs (24 atoms): 36 s (90 k-points, 6 steps) and 58 s (168 k-points, 4 steps) on 16 vCPUs (Intel Xeon).", "r²SCAN single point with band energies (24 atoms, 90 k-points, bands at 94 k-points): 64 s on 16 vCPUs (Intel Xeon).", "Together these used 3.0 vCPU-hours."]}}